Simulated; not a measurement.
{"formula": "V2MnPd8", "space_group": "C2/m", "property": "relaxed structure and formation energy", "method": {"name": "r²SCAN", "program": "dft", "known_error": "On magnetic metals in our tests, it missed measured formation enthalpies by 0.08 eV per atom and volumes by 2% on average. Its competing phases and elements may have used any of our builds. Put on one zero, their energies agreed within 0.13 meV per atom in nine of ten, but about one magnetic run in fifty ended in another state."}, "notes": ["A learned potential took the relaxation's first steps, and DFT finished it. No distortion of lower symmetry was looked for, except any that an order of spins or orbitals brings, so the crystal may be unstable against one.", "The hull is built from a list of measured and predicted phases of these elements, in the same method. Most of those were relaxed by a learned potential and then loosely by DFT, which in a few left the potential's cell as it was.", "In our tests the cohesive energies of 22 transition metals missed by 0.4 eV per atom on average, and a compound carries its elements' errors in proportion.", "The states at the Fermi level are averaged over about 0.1 eV.", "A label such as Pd1 counts that element's sites, in the structure's order.", "The formation energy is relative to bcc V, antiferromagnetic δ-Mn (lower in r²SCAN than its usual form) and fcc Pd (ferromagnetic in r²SCAN, unlike the real metal; the moments lower that metal by about 10 meV per Pd atom).", "Our list of phases has no other structure of this formula, so none was compared.", "r²SCAN can give a metal moments that are too large, or that the real one lacks, and can choose the wrong order."], "values": {"formation_energy_eV_per_atom": -0.301, "energy_above_hull_meV_per_atom": 28, "cohesive_energy_eV_per_atom": 4.43, "band_gap_eV": 0.0, "states_at_fermi_level_per_eV_per_atom": 0.62, "unenhanced_sommerfeld_coefficient_mJ_per_K2_per_mol_of_atoms": 1.45, "density_g_per_cm3": 10.35, "volume_Å3_per_atom": 14.7, "magnetic_order": "ferrimagnetic", "kind_of_order_is_decided_in_this_method": true, "net_moment_μB_per_formula_unit": 0.66, "dimensions_of_bonding": 3, "is_polar": false, "nearest_neighbours_Å": {"V–Pd": 2.64, "Mn–Pd": 2.7}, "neighbours": {"V": "10 Pd at 2.64 to 2.76 Å and 2 V at 2.89 Å [cuboctahedron]", "Mn": "12 Pd at 2.70 to 2.83 Å [cuboctahedron]", "Pd1": "3 V (2 at 2.68 and 1 at 2.72 Å), 8 Pd at 2.72 to 2.91 Å and 1 Mn at 2.77 Å [cuboctahedron]", "Pd2": "3 V (1 at 2.64 and 2 at 2.76 Å), 1 Mn at 2.70 Å and 8 Pd at 2.72 to 2.77 Å [cuboctahedron]", "Pd3": "3 V (1 at 2.67 and 2 at 2.68 Å), 7 Pd at 2.72 to 2.83 Å and 2 Mn at 2.83 Å [cuboctahedron]", "Pd4": "1 V at 2.67 Å, 9 Pd at 2.75 to 2.83 Å and 2 Mn at 2.76 Å [cuboctahedron]"}, "shortest_distances_of_other_pairs_Å": {"V–Mn": 3.84, "Mn–Mn": 3.94}, "lowest_mixture_of_other_formulas": [{"formula": "VMnPd6", "space_group": "P4/mmm", "share_of_atoms": 0.727, "formation_energy_eV_per_atom": -0.336, "structure_is_from": "Alexandria"}, {"formula": "VPd2", "space_group": "Immm", "share_of_atoms": 0.273, "formation_energy_eV_per_atom": -0.314, "structure_is_from": "the Materials Project"}], "energy_above_that_mixture_meV_per_atom": 28}, "structure": {"cell": {"a": 13.871, "b": 3.944, "c": 6.159, "beta": 106.25}, "sites": [["V", "4i", 0.2758, 0, 0.3538], ["Mn", "2a", 0, 0, 0], ["Pd", "4i", 0.098, 0, 0.4579], ["Pd", "4i", 0.1809, 0, 0.9172], ["Pd", "4i", 0.3564, 0, 0.8014], ["Pd", "4i", 0.4545, 0, 0.2702]], "relaxed_in": "r²SCAN", "before_relaxation": {"source": "a calculated one from the Alexandria database", "space_group": "C2/m", "cell": {"a": 13.952, "b": 3.955, "c": 6.212, "beta": 106.45}, "sites": [["V", "4i", 0.2764, 0, 0.3525], ["Mn", "2a", 0, 0, 0], ["Pd", "4i", 0.0993, 0, 0.4576], ["Pd", "4i", 0.1808, 0, 0.9163], ["Pd", "4i", 0.3555, 0, 0.7999], ["Pd", "4i", 0.4547, 0, 0.2693]]}}, "run_times": {"relaxation_and_ground_state": ["The learned potential PET-OMat, first guess at the structure, which DFT may not use (11 atoms): 7 s on 4 vCPUs (AMD EPYC).", "r²SCAN single point (11 atoms, 72 k-points, spin-polarised): 23 s on 4 vCPUs (AMD EPYC).", "r²SCAN single point, 18 runs (spin-polarised): from 13 s (11 atoms, 336 k-points, light settings) to 52 s (22 atoms, 168 k-points, light settings) on 16 vCPUs (AMD EPYC), summing to 9.3 min.", "r²SCAN relaxation, 2 runs (11 atoms, 240 k-points, spin-polarised): 18 s (4 steps) and 31 s (5 steps) on 16 vCPUs (AMD EPYC).", "r²SCAN single point with band energies (11 atoms, 600 k-points, bands at 404 k-points, spin-polarised): 43 s on 16 vCPUs (AMD EPYC).", "Together these used 2.9 vCPU-hours."]}}